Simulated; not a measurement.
{"formula": "CdIn2Te4", "space_group": "I-4", "property": "an insulator's band gap by Slater's half-occupation idea, a semilocal stand-in for GW", "method": {"name": "the DFT-1/2 method, starting from the crystal as relaxed in r²SCAN+rVV10", "program": "VASP 6.6.1; Quantum ESPRESSO 7.5 for the free atoms' tabulated potentials", "run_in": "PBEsol-1/2", "in_general": "Ferreira, Marques and Teles's method (2008) adds to PBEsol the change in an atom's potential on losing half an electron, cut off to give the widest gap. It is self-consistent, without spin–orbit coupling. Against Tran and Blaha's measured gaps (2017), ours average 0.3 eV too wide for 32 semiconductors (at worst 1.0), and too narrow for five wide-gap oxides (0.5), seven wide-gap halides (1.0), and copper(I) oxide and halides (0.9). Quantum ESPRESSO's atomic code gives that change in the potential, and VASP the levels. Our own scripts trim the change, add it to the PAW data, choose the shells and radii, and find the band edges.", "caveats": ["Its base functional and its rule for d shells were kept here partly because the alternatives overshot measured gaps further, and this crystal may have been among those compared."]}, "values": {"band_gap_in_PBEsol-1/2_in_eV": 1.75, "excess_of_the_least_direct_gap_over_the_band_gap_in_PBEsol-1/2_in_eV": 0}, "structure": {"cell": {"a": 6.292, "c": 12.475}, "sites": [["Cd", "2a", 0, 0, 0], ["In", "2b", 0, 0, 0.5], ["In", "2c", 0, 0.5, 0.25], ["Te", "8g", 0.2236, 0.2721, 0.6376]], "relaxed_in": "r²SCAN+rVV10", "starting_structure": "a measured one from the Crystallography Open Database"}, "notes_on_the_results": {"notes": ["Band gap in PBEsol-1/2, by VASP, on the structure that r²SCAN+rVV10 gave: 1.75 eV, direct, at Γ.", "In plain PBEsol, the valence top's projection on the atoms' orbitals is 86% Te p. Half an electron was taken from Te 5p.", "The radius was scanned on a coarser k-mesh, where plain PBEsol gives a gap of 0.81 eV. With Te 5p's potential cut off at 1.81, 2.12 and 2.47 Å, the gap is 1.48, 1.72 and 1.64 eV, so 2.20 Å was taken, at the peak of a curve through those.", "With the correction, the projection is 86% Te p at the valence top, and 39% In s, 28% Te p and 22% Te s at the conduction bottom.", "Band gap in r²SCAN+rVV10 itself, by our DFT code in the ground state: 1.34 eV, direct, at Γ."]}, "run_times": {"this_calculation": ["VASP, PBEsol-1/2 ground state and band-edge search, with the coarser runs that choose the correction (7 atoms, 36 k-points): 2.4 min on 16 vCPUs (Intel Xeon)."]}}